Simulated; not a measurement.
{"formula": "V2MnIr", "space_group": "F-43m", "property": "magnetic ground state among collinear orders", "method": {"name": "r²SCAN", "program": "dft", "known_error": "On metals of V to Ni other than oxides and halides in our tests, it told rightly whether a magnet has a net moment or is an antiferromagnet in 82 of 96, made strong magnets' net moments 14% too large on average, and gave moments to 13 of 22 that have no magnetic order. Its competing phases and elements may have used any of our builds. Put on one zero, their energies agreed within 0.13 meV per atom in nine of ten, but about one magnetic run in fifty ended in another state."}, "notes": ["The moments are spins alone, and a site's is that within a sphere whose radius is about 0.4 of its atom's shortest bond.", "A label such as V1 counts that element's sites, in the structure's order.", "The values with spin–orbit coupling rest on a further run, with no atom moved and the spins started along c. All the others leave it out.", "Moments that are too large can reverse the polarisation's sign, as they do in iron.", "In our tests r²SCAN made most magnetic metals' net moments too large, a few by over half. A weak moment can be several times too large, and even a large one may not be real.", "r²SCAN's large moments on V made several metals' volumes over 5% too large in our tests."], "caution": "Some of these results are doubtful; see the notes after them.", "values": {"magnetic_order": "ferrimagnetic", "kind_of_order_is_decided_in_this_method": true, "net_moment_μB_per_formula_unit": 1.99, "magnetisation_T": 0.42, "site_moments_μB": {"V1": 0.47, "V2": -1.85, "Mn": 3.49, "Ir": 0.15}, "spin_polarisation_at_fermi_level_percent": -32, "with_spin_orbit": {"sizes_of_spin_moments_μB": {"V": {"from": 0.46, "to": 1.83}, "Mn": 3.48}, "net_spin_moment_μB_per_formula_unit": 1.99}, "without_it_on_the_same_k_points": {"sizes_of_spin_moments_μB": {"V": {"from": 0.47, "to": 1.85}, "Mn": 3.49}, "net_spin_moment_μB_per_formula_unit": 1.99}, "list_of_orders": [{"order": "the ground state's order (spins opposed in all of the Mn–V2 pairs at 2.61 Å and none of the Mn–Mn pairs at 4.26 Å)", "energy_meV_per_magnetic_atom": 0}, {"order": "spins opposed in 3/4 of the Mn–V2 pairs at 2.61 Å and half of the Mn–Mn pairs at 4.26 Å", "energy_meV_per_magnetic_atom": 246}, {"order": "spins opposed in 2/3 of the Mn–Mn pairs at 4.26 Å (no moment on V)", "energy_meV_per_magnetic_atom": 344}]}, "structure": {"cell": {"a": 6.022}, "sites": [["V", "4a", 0, 0, 0], ["V", "4c", 0.25, 0.25, 0.25], ["Mn", "4b", 0.5, 0.5, 0.5], ["Ir", "4d", 0.75, 0.75, 0.75]], "relaxed_in": "r²SCAN", "starting_structure": "a calculated one from the Open Quantum Materials Database"}, "ground_state": {"method": "r²SCAN", "program": "dft", "energy_above_hull_meV_per_atom": 0}, "notes_on_the_results": {"notes": ["By their coarse meshes of k-points, the list's energies can be several meV off.", "The polarisation is averaged over about 0.1 eV, and is negative since it favours the minority spin.", "Spins are opposed in all of the Mn–V2 pairs at 2.61 Å.", "This is the lowest state found from ten collinear starts. The list's distances and energies, per magnetic atom, are from rougher runs with fewer k-points, on the structure relaxed from parallel spins. Some spins of a parallel start turned over by themselves, so there is no relaxed parallel state to compare with. The atoms that count as magnetic here are half of the V and all of the Mn.", "The majority spin has a gap of 0.09 eV, with the Fermi level within 0.05 eV of its lower edge."]}}